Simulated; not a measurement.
{"formula": "Ba8Pd2In3", "space_group": "C2/m", "property": "Bader charges", "method": {"name": "r²SCAN, with Bader's analysis of the density", "program": "our DFT code", "known_error": "In our tests on over 100 crystals, our DFT code's and VASP's mean charges of an element differed by 0.01 e in the median, and by about 0.3 e at most, in perchlorates, where our DFT code's match a calculation with all the electrons."}, "notes": ["Sites are numbered by element in the order of the structure's list, and are given only where an element's atoms differ by 0.05 e or more.", "A Bader charge is not an oxidation state: in a salt it's usually smaller, and in an alloy it also counts how the atoms share the space.", "Our own script averages the atoms' charges, and gives any maximum of the density on a bond between two like atoms of a non-metal or metalloid to those atoms.", "Electrons between the atoms, as in an electride, count as an atom's unless the density has a maximum there."], "caution": "The crystal's structure or ground state is in some doubt; see the notes after the results.", "values": {"mean_charges_e": {"Ba": 0.98, "Pd": -1.71, "In": -1.46}, "charges_of_unlike_sites_e": {"Ba1": 0.94, "Ba2": 0.88, "Ba3": 1.05}, "mean_basin_volumes_Å3": {"Ba": 35.9, "Pd": 44.8, "In": 53.5}}, "structure": {"cell": {"a": 17.627, "b": 9.854, "c": 6.247, "beta": 98.2}, "sites": [["Ba", "4i", 0.1025, 0, 0.5556], ["Ba", "4i", 0.3093, 0, 0.433], ["Ba", "8j", 0.1261, 0.2722, 0.0387], ["Pd", "4i", 0.2397, 0, 0.9362], ["In", "2a", 0, 0, 0], ["In", "4h", 0, 0.3442, 0.5]], "relaxed_in": "r²SCAN", "starting_structure": "a calculated one from the Alexandria database"}, "ground_state": {"method": "r²SCAN", "program": "our DFT code", "energy_above_hull_meV_per_atom": 97, "magnetic_order": "ferromagnetic", "kind_of_order_is_decided_in_this_method": false}, "notes_on_the_results": {"notes": ["The remaining notes are on the crystal's structure and ground state.", "The magnetic order is undecided, since no order with opposed spins was tried. DFT often gives a metal weak moments that the real one lacks, so this one's may not be real."]}, "run_times": {"this_property": ["Our DFT code, r²SCAN single point with Bader charges, 2 runs (13 atoms, 175 k-points, spin-polarised): 1.8 min each on 16 vCPUs (AMD EPYC)."]}}